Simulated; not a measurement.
{"formula": "SiC2N6H12F6", "space_group": "C2/m", "property": "Bader charges", "method": {"name": "r²SCAN+rVV10, with Bader's analysis of the density", "program": "our DFT code", "known_error": "In our tests on over 100 crystals, our DFT code's and VASP's mean charges of an element differed by 0.01 e in the median, and by about 0.3 e at most, in perchlorates, where our DFT code's match a calculation with all the electrons."}, "notes": ["A Bader charge is not an oxidation state: in a salt it's usually smaller, and in an alloy it also counts how the atoms share the space.", "Our own script averages the atoms' charges, and gives any maximum of the density on a bond between two like atoms of a non-metal or metalloid to those atoms.", "The remaining notes are on the crystal's structure and ground state.", "In a crystal of molecules, the gap in r²SCAN+rVV10 was typically 35 to 45% narrower than by G₀W₀ in our tests."], "values": {"mean_charges_e": {"Si": 3.41, "C": 1.86, "N": -1.33, "H": 0.5, "F": -0.87}, "mean_basin_volumes_Å3": {"Si": 2.3, "C": 4.2, "N": 16.1, "H": 2.6, "F": 14.3}}, "structure": {"cell": {"a": 12.541, "b": 7.257, "c": 5.814, "beta": 114.97}, "sites": [["Si", "2a", 0, 0, 0], ["C", "4i", 0.2771, 0, 0.7273], ["N", "4i", 0.3817, 0, 0.7185], ["N", "8j", 0.2243, 0.1587, 0.7276], ["H", "8j", 0.0735, 0.3799, 0.2566], ["H", "8j", 0.1466, 0.159, 0.7421], ["H", "8j", 0.232, 0.2208, 0.2527], ["F", "4i", 0.1481, 0, 0.1678], ["F", "8j", 0.0131, 0.1656, 0.8073]], "relaxed_in": "r²SCAN+rVV10", "starting_structure": "a measured one from the Crystallography Open Database"}, "ground_state": {"method": "r²SCAN+rVV10", "program": "our DFT code", "energy_above_hull_meV_per_atom": 0, "magnetic_order": "none"}, "notes_on_the_results": {"notes": ["The basins leave out 6% of the cell, where the density is under 0.001 electrons per bohr³.", "The remaining notes are on the crystal's structure and ground state.", "Its volume ends 6% smaller than in the measured structure from which it began. The calculation leaves out thermal and zero-point expansion."]}, "run_times": {"this_property": ["Our DFT code, r²SCAN+rVV10 single point with Bader charges (27 atoms, 150 k-points): 13 s on 16 vCPUs (AMD EPYC)."]}}